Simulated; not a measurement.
{"title": "Ge in place of C, by its depth in H-covered diamond(110)", "sort": "surface segregation", "process": "epitaxy on diamond from the vapour, or its doping, pretreatment or contamination", "equation": "Ge (deep) + C (shallow) → Ge (shallow) + C (deep)", "surface": "H-covered diamond(110): unreconstructed. Each dangling bond bears H.", "series": [{"series": "surface segregation, as the crystal changes (dopant: Ge; face: (110); cover: H)", "what_changes": "the crystal", "here": "diamond"}, {"series": "surface segregation, as the dopant changes (crystal: diamond; face: (110); cover: H)", "what_changes": "the dopant", "here": "Ge"}, {"series": "surface segregation, as the face changes (dopant: Ge; crystal: diamond; cover: H)", "what_changes": "the face", "here": "(110)"}], "method": {"slab": "The slab has 8 atomic layers, and was built at the bulk's r²SCAN+rVV10 lattice constants. Its lowest layer is held, as is the underside's ending of H. The top's reconstruction and cover were chosen, and weren't tested against others. The dopant was relaxed from the lattice's sites. No other form, such as an interstitial, was searched for. For this record DFT relaxed all but the 48 held atoms of the slab's 240 (GeC₁₉₁H₄₈), in a periodic cell of 10.06 by 10.67 Å at 90° (1.07 nm²) that is 22.5 Å high.", "dft": "Plane-wave PAW DFT in our DFT code, with a cutoff of 510 eV (around which the plane waves fade out), a 2×2 mesh of k-points shifted from Γ by 0.5 and 0.5 of a step, Gaussian smearing of 0.02 eV and a dipole correction. Structures were converged on r²SCAN+rVV10's own forces, to 0.03 eV/Å unless a doubt says otherwise, by our optimiser, in which a learned potential only chooses the next point. Each energy is then a single point with a search for lower electronic states, magnetic ones included. The values in HSE06-D3(BJ), rev-vdW-DF2, RPBE and ωB97M-V are such single points on r²SCAN+rVV10's structures, and not those methods' own minima or saddles. RPBE has no dispersion term, so can put a state that dispersion binds, as it does a large adsorbed molecule, far too high.", "search": "Each slab was relaxed by DFT from the built lattice, with no search for rebuilt forms, so a lower form may exist."}, "known_errors": ["This sort of step missed our check against measurements. Against 6 measured segregation enthalpies on Si(001) and Ge(001), r²SCAN+rVV10 was off by 0.29 eV on average (53% of their mean size), and too low in 4. On the same structures the error was 0.30 eV (53%) in HSE06-D3(BJ), 0.26 eV (47%) in rev-vdW-DF2, 0.28 eV (51%) in RPBE. Of 9 differences over 0.3 eV between those cases, r²SCAN+rVV10 had the right sign in 8, and was off by 0.39 eV (72%) on average. The references are all one laboratory's, from growth that may not have reached equilibrium, and no compound was checked.", "On our structures, mostly of non-metals, VASP's single points repeated 133 of r²SCAN+rVV10's barriers to 0.008 eV on average (1% of their mean size), and 159 reaction energies to 0.012 eV (1%). A finer k-mesh moved such values by under 0.01 eV on average (under 1%), and by 0.17 eV at most.", "Segregation energies can depend more on the k-mesh than that average, where the dopant gives a carrier. A dopant can also give its carrier to the surface's own states, and its energy then needn't have levelled off by the deep reference's layer.", "Energies are electronic ones, extrapolated to no smearing, with no zero-point, thermal or entropy terms and no spin–orbit coupling. They hold for this slab and coverage, and the slab's size wasn't varied for this case."], "values": [{"quantity": "segregation energy to the top atomic layer", "definition": "The neutral slab's energy with the Ge atom there, less that with it in the fifth atomic layer, so it's negative where the shallower site is favoured. There is one Ge atom to 107 Å² of the face, so neither state is the dilute bulk's. In a covered site the Ge atom starts bonded to that site's H.", "eV": {"r²SCAN+rVV10": -3.2, "HSE06-D3(BJ)": -3.06, "rev-vdW-DF2": -3.21, "RPBE": -3.23, "ωB97M-V": -3.19}, "agreement": "The slab's 4 methods with dispersion agree on the sign, and span 0.15 eV, or 5% of r²SCAN+rVV10's value. RPBE, without dispersion, has the same sign as r²SCAN+rVV10."}, {"quantity": "segregation energy to the second atomic layer", "definition": "As for the value before, at this site.", "eV": {"r²SCAN+rVV10": -1.19, "HSE06-D3(BJ)": -1.16, "rev-vdW-DF2": -1.16, "RPBE": -1.18, "ωB97M-V": -1.2}, "agreement": "The slab's 4 methods with dispersion agree on the sign, and span 0.04 eV, or 3% of r²SCAN+rVV10's value. RPBE, without dispersion, has the same sign as r²SCAN+rVV10."}, {"quantity": "segregation energy to the third atomic layer", "definition": "As for the value before, at this site.", "eV": {"r²SCAN+rVV10": -0.29, "HSE06-D3(BJ)": -0.28, "rev-vdW-DF2": -0.29, "RPBE": -0.29, "ωB97M-V": -0.29}, "agreement": "The slab's 4 methods with dispersion agree on the sign, and span 0.01 eV, or 3% of r²SCAN+rVV10's value. RPBE, without dispersion, has the same sign as r²SCAN+rVV10."}, {"quantity": "segregation energy to the fourth atomic layer", "definition": "As for the value before, at this site.", "eV": {"r²SCAN+rVV10": -0.06, "HSE06-D3(BJ)": -0.06, "rev-vdW-DF2": -0.06, "RPBE": -0.06, "ωB97M-V": -0.06}, "agreement": "The slab's 4 methods with dispersion agree on the sign, and span 0.00 eV. RPBE, without dispersion, has the same sign as r²SCAN+rVV10."}], "states": {"about": "All of these are r²SCAN+rVV10's, unless a key names another method. An atom's number is its place in the cell, and a bonded neighbour is any atom within about 1.3 times the sum of the covalent radii, which at a saddle can be a mere contact. A slab's gap and edges are those of the whole thin slab at its k-points, surface states and underside included, so they aren't the material's own. Those points omit Γ, so they can overstate even the slab's gap, and serve only to compare states. The dipole is the whole cell's, and is positive where its positive end is on top.", "each": [{"state": "Ge in the top atomic layer", "formula": "GeC₁₉₁H₄₈", "forms_relaxed_by_dft": 1, "bonded_neighbours_Å": {"Ge11": "H239 1.53, C6 1.84, C7 1.84, C35 1.95"}, "bader_charges_e": {"Ge11": 1.5}, "gap_eV": {"r²SCAN+rVV10": 2.96, "HSE06-D3(BJ)": 3.4}, "band_edges_from_the_vacuum_eV": {"r²SCAN+rVV10": {"highest_filled": -3.56, "lowest_empty": -0.6}, "HSE06-D3(BJ)": {"highest_filled": -4.01, "lowest_empty": -0.61}}, "dipole_e_Å": -0.05, "positions_Å": "C6 3.57 2.56 15.76; C7 6.49 2.56 15.76; Ge11 5.03 3.60 16.14; C35 5.03 4.53 14.42; H239 5.03 4.23 17.53"}, {"state": "Ge in the second atomic layer", "formula": "GeC₁₉₁H₄₈", "forms_relaxed_by_dft": 1, "bonded_neighbours_Å": {"Ge35": "C39 1.79, C38 1.79, C59 1.83, C11 1.84"}, "bader_charges_e": {"Ge35": 1.66}, "gap_eV": {"r²SCAN+rVV10": 2.86, "HSE06-D3(BJ)": 3.3}, "band_edges_from_the_vacuum_eV": {"r²SCAN+rVV10": {"highest_filled": -3.41, "lowest_empty": -0.55}, "HSE06-D3(BJ)": {"highest_filled": -3.86, "lowest_empty": -0.56}}, "dipole_e_Å": 0.0, "positions_Å": "C11 5.03 3.25 16.08; Ge35 5.03 4.40 14.64; C38 3.61 5.46 14.47; C39 6.46 5.46 14.47; C59 5.03 3.45 13.07"}, {"state": "Ge in the third atomic layer", "formula": "GeC₁₉₁H₄₈", "forms_relaxed_by_dft": 1, "bonded_neighbours_Å": {"Ge59": "C55 1.77, C54 1.77, C83 1.78, C35 1.79"}, "bader_charges_e": {"Ge59": 1.69}, "gap_eV": {"r²SCAN+rVV10": 2.84, "HSE06-D3(BJ)": 3.28}, "band_edges_from_the_vacuum_eV": {"r²SCAN+rVV10": {"highest_filled": -3.4, "lowest_empty": -0.56}, "HSE06-D3(BJ)": {"highest_filled": -3.85, "lowest_empty": -0.57}}, "dipole_e_Å": -0.03, "positions_Å": "C35 5.03 4.58 14.71; C54 3.60 2.54 13.18; C55 6.47 2.54 13.18; Ge59 5.03 3.57 13.22; C83 5.03 4.57 11.75"}, {"state": "Ge in the fourth atomic layer", "formula": "GeC₁₉₁H₄₈", "forms_relaxed_by_dft": 1, "bonded_neighbours_Å": {"Ge83": "C86 1.77, C87 1.77, C107 1.77, C59 1.77"}, "bader_charges_e": {"Ge83": 1.7}, "gap_eV": {"r²SCAN+rVV10": 2.81, "HSE06-D3(BJ)": 3.25}, "band_edges_from_the_vacuum_eV": {"r²SCAN+rVV10": {"highest_filled": -3.36, "lowest_empty": -0.55}, "HSE06-D3(BJ)": {"highest_filled": -3.81, "lowest_empty": -0.56}}, "dipole_e_Å": -0.02, "positions_Å": "C59 5.03 3.43 13.39; Ge83 5.03 4.44 11.93; C86 3.59 5.47 11.92; C87 6.47 5.47 11.92; C107 5.03 3.43 10.48"}, {"state": "Ge in the fifth atomic layer", "formula": "GeC₁₉₁H₄₈", "forms_relaxed_by_dft": 1, "bonded_neighbours_Å": {"Ge107": "C103 1.77, C102 1.77, C131 1.77, C83 1.77"}, "bader_charges_e": {"Ge107": 1.7}, "gap_eV": {"r²SCAN+rVV10": 2.81, "HSE06-D3(BJ)": 3.25}, "band_edges_from_the_vacuum_eV": {"r²SCAN+rVV10": {"highest_filled": -3.36, "lowest_empty": -0.55}, "HSE06-D3(BJ)": {"highest_filled": -3.81, "lowest_empty": -0.56}}, "dipole_e_Å": -0.02, "positions_Å": "C83 5.03 4.58 12.12; C102 3.59 2.53 10.66; C103 6.47 2.53 10.66; Ge107 5.03 3.56 10.67; C131 5.03 4.57 9.23"}]}, "run_times": ["r²SCAN+rVV10 relaxation in our DFT code, with the learned potential PET-MAD choosing the steps, 5 runs (240 atoms): 82 to 275 s each on 16 vCPUs (AMD EPYC, Intel Xeon).", "r²SCAN+rVV10 single point in our DFT code, with a search for lower electronic states, 5 runs (240 atoms): 170 to 372 s each on 16 vCPUs (AMD EPYC 9755, Intel Xeon, Intel Xeon 6975P-C).", "rev-vdW-DF2 single point in our DFT code, with a search for lower electronic states, 5 runs (240 atoms): 73 to 280 s each on 16 vCPUs (AMD EPYC, Intel Xeon, Intel Xeon Platinum 8488C).", "RPBE single point in our DFT code, with a search for lower electronic states, 5 runs (240 atoms): 64 to 199 s each on 16 vCPUs (AMD EPYC, AMD EPYC 9755, Intel Xeon, Intel Xeon 6975P-C).", "HSE06-D3(BJ) single point in our DFT code, with a search for lower electronic states, 5 runs (240 atoms): 587 to 1,509 s each on 16 vCPUs (AMD EPYC, Intel Xeon, Intel Xeon Platinum 8488C).", "ωB97M-V single point in our DFT code, with a search for lower electronic states, 5 runs (240 atoms): 2,096 to 3,495 s each on 16 vCPUs (AMD EPYC, Intel Xeon, Intel Xeon 6975P-C, Intel Xeon Platinum 8488C)."]}